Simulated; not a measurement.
{"material": "K(110) on N-ended TaN(10−12) (tungsten carbide structure)", "family": "metal films on conducting carbides and nitrides", "design": {"metal": "K(110)", "substrate": "theta-TaN(10-12):N"}, "interface": "K(110) on N-ended TaN(10−12) (tungsten carbide structure)", "metal_structure": "bcc", "model": "A clean film on a clean face, at 0 K. It is strained to a common cell with at least six of its atoms to a layer, and never to a smaller one or a multiple of that, even where the two lattices match, so it usually meets the face at many different sites. The work of adhesion is the work to part them, or twice the metal's surface energy if that is less. The contact angle follows from it by the Young–Dupré equation.", "method": "r²SCAN+rVV10 with PAW at 450 eV, in the DFT code. The learned potential PET-MAD searched for the face's reconstruction and the film's placing, and DFT relaxed the lowest that it found, with the ceramic's lower half held and the film's outer layers rigid. There is no dipole correction. Each material's crystal and surface energy, and an insulator's band edges, were calculated once beforehand, and aren't among this design's timed runs.", "check_against_measurements": {"summary": "The work of adhesion was compared with published wetting, mostly read at second hand (Samsonov 1980, Xiao 1996, Nicholas 1998, Frage 2002, and others). Nearly all is of liquid drops, whose works were divided by 0.78, the median ratio of the liquids' measured tensions to the calculated surface energies. Only six pairs on these crystals were scored, too few for a verdict. Changes between Ag, Cu, Co and Ni on TiN were 0.89 J/m² off, against 1.68 for predicting none. The one change of substrate was 2.7 J/m² off, against a single doubtful angle for Co on ZrN, so the least change is supported only for a change of metal. On TiN and TiC, Ag, Cu, Co and Sn came out 0.5 to 1.2 J/m² too high. Pairs that reacted in the laboratory or were disputed were left out, though some are allowed here, such as Co on TiC. The angle was not scored, and the height is unchecked. Those six are all on the rock salt structure. Two that were found later, Cu on Mo₂C and Ag on Ti₂SnC, were missed by 0.1 and 0.2 J/m². The second was calculated to wet fully, so its value is just twice silver's surface energy. The other structures are unchecked, as are films of Sb, Bi and compounds.", "properties": {"work of adhesion": {"bar": "missed, with an error in a change of 1.30 J/m² where at most 0.45 was allowed, on 4 independent changes where 8 were needed", "least_change_taken_as_resolved": "1.5 J/m²"}}}, "warnings": ["This face's ending names its highest atoms, or an ionic crystal's highest cation, which needn't make up its whole outer plane."], "caution": "Some of these results are doubtful; see the notes after them.", "work_of_adhesion_J_per_m2": 0.26, "work_to_part_J_per_m2": 1.49, "work_to_part_before_sides_relax_J_per_m2": 1.93, "work_to_part_by_PET_MAD_J_per_m2": 1.28, "given_back_as_sides_relax_J_per_m2": {"film": 0.2, "ceramic": 0.24}, "contact_angle_degrees": 0, "metal_surface_energy_J_per_m2": 0.13, "ceramic_surface_energy_mean_of_both_faces_J_per_m2": 3.75, "first_layer_above_highest_ceramic_atom_angstrom": 0.97, "first_layer_to_nearest_ceramic_atom": {"K–N": {"least_angstrom": 2.6, "mean_angstrom": 2.74, "film_atoms": 7, "film_atoms_near_the_least": 7, "near_means_within_angstrom": 0.35}, "K–Ta": {"least_angstrom": 3.36, "mean_angstrom": 3.43, "film_atoms": 7, "film_atoms_near_the_least": 7, "near_means_within_angstrom": 0.35}}, "in_the_top_angstrom_of_a_cell_of_the_bare_face": "1 N and 1 Ta", "area_angstrom2": 136.8, "film_principal_strains": [0.0348, -0.05], "angle_as_laid_between_film_shortest_in_plane_bond_and_face_shortest_repeat_degrees": 44.9, "k_mesh": [3, 2, 1], "crystals": ["TaN is indexed in P-6m2, with a = 2.930 Å, c = 2.880 Å, as DFT relaxed it. It started from the Crystallography Open Database's entry 1538016, which PET-MAD relaxed first."], "structure_relaxed_by_PET_MAD": {"cell_angstrom": [[10.429, 5.237, 0.0], [-10.473, 7.855, 0.0], [0.0, 0.0, 32.58]], "elements": ["N", "N", "N", "N", "N", "N", "N", "N", "Ta", "Ta", "Ta", "Ta", "Ta", "Ta", "Ta", "Ta", "N", "N", "N", "N", "N", "N", "N", "N", "Ta", "Ta", "Ta", "Ta", "Ta", "Ta", "Ta", "Ta", "N", "N", "N", "N", "N", "N", "N", "N", "Ta", "Ta", "Ta", "Ta", "Ta", "Ta", "Ta", "Ta", "N", "N", "N", "N", "N", "N", "N", "N", "Ta", "Ta", "Ta", "Ta", "Ta", "Ta", "Ta", "Ta", "N", "N", "N", "N", "N", "N", "N", "N", "Ta", "Ta", "Ta", "Ta", "Ta", "Ta", "Ta", "Ta", "N", "N", "N", "N", "N", "N", "N", "N", "Ta", "Ta", "Ta", "Ta", "Ta", "Ta", "Ta", "Ta", "N", "N", "N", "N", "N", "N", "N", "N", "Ta", "Ta", "Ta", "Ta", "Ta", "Ta", "Ta", "Ta", "K", "K", "K", "K", "K", "K", "K", "K", "K", "K", "K", "K", "K", "K", "K", "K", "K", "K", "K", "K", "K", "K", "K", "K", "K", "K", "K", "K"], "positions_angstrom": [[0.366, 8.37, 14.252], [-3.722, 6.375, 13.702], [2.75, 6.338, 13.735], [-2.404, 3.684, 13.709], [4.035, 3.622, 13.793], [-2.169, 0.595, 14.242], [-6.07, 8.432, 14.289], [0.111, 11.542, 13.73], [-5.34, 7.205, 12.956], [-0.089, 9.748, 12.972], [-3.974, 4.575, 12.884], [1.165, 7.205, 12.943], [7.748, 7.136, 12.926], [2.547, 4.559, 12.906], [9.001, 4.574, 12.982], [3.847, 1.865, 12.947], [4.56, 8.882, 12.412], [-0.639, 6.208, 12.376], [5.869, 6.247, 12.381], [0.689, 3.588, 12.407], [7.206, 3.567, 12.375], [1.957, 1.017, 12.386], [-1.99, 8.895, 12.362], [-7.165, 6.2, 12.394], [2.674, 9.552, 11.688], [-2.595, 6.906, 11.743], [3.936, 6.909, 11.763], [-1.266, 4.271, 11.749], [5.26, 4.275, 11.736], [0.098, 1.684, 11.673], [-3.861, 9.546, 11.656], [-9.138, 6.891, 11.751], [-4.549, 5.904, 11.169], [0.653, 8.525, 11.221], [-3.249, 3.3, 11.166], [1.978, 5.899, 11.166], [8.5, 5.908, 11.224], [3.294, 3.3, 11.172], [-0.651, 11.148, 11.152], [-5.877, 8.52, 11.215], [-6.498, 6.577, 10.392], [-1.275, 9.195, 10.386], [-5.18, 3.954, 10.383], [0.024, 6.566, 10.393], [6.546, 6.569, 10.393], [1.352, 3.96, 10.382], [7.882, 3.962, 10.387], [2.664, 1.334, 10.387], [3.291, 8.211, 10.02], [-1.916, 5.595, 10.014], [4.611, 5.593, 10.019], [-0.606, 2.974, 10.013], [5.917, 2.978, 10.008], [0.708, 0.353, 10.012], [-3.239, 8.208, 10.004], [1.976, 10.832, 10.015], [-3.856, 6.26, 9.161], [1.359, 8.878, 9.161], [-2.541, 3.642, 9.161], [2.674, 6.26, 9.161], [-1.226, 1.024, 9.161], [3.988, 3.642, 9.161], [0.044, 11.497, 9.161], [-5.17, 8.878, 9.161], [-5.796, 5.286, 8.696], [-0.582, 7.904, 8.696], [5.947, 7.904, 8.696], [0.733, 5.286, 8.696], [7.262, 5.286, 8.696], [2.048, 2.667, 8.696], [-1.896, 10.522, 8.696], [-7.111, 7.904, 8.696], [-7.745, 5.946, 7.897], [-2.531, 8.564, 7.897], [3.998, 8.564, 7.897], [-1.216, 5.946, 7.897], [5.313, 5.946, 7.897], [0.098, 3.328, 7.897], [6.628, 3.328, 7.897], [1.413, 0.71, 7.897], [-3.16, 4.969, 7.48], [2.054, 7.588, 7.48], [-1.846, 2.351, 7.48], [3.369, 4.969, 7.48], [-0.575, 12.824, 7.48], [-5.79, 10.206, 7.48], [0.74, 10.206, 7.48], [-4.475, 7.588, 7.48], [-5.12, 5.625, 6.587], [0.094, 8.243, 6.587], [-3.806, 3.007, 6.587], [1.409, 5.625, 6.587], [7.938, 5.625, 6.587], [2.724, 3.007, 6.587], [-1.22, 10.862, 6.587], [-6.435, 8.243, 6.587], [3.34, 9.874, 6.297], [-1.874, 7.255, 6.297], [4.655, 7.255, 6.297], [-0.56, 4.637, 6.297], [5.97, 4.637, 6.297], [0.755, 2.019, 6.297], [-3.189, 9.873, 6.297], [-8.404, 7.255, 6.297], [1.378, 10.525, 5.5], [-3.837, 7.907, 5.5], [2.692, 7.907, 5.5], [-2.522, 5.289, 5.5], [4.007, 5.289, 5.5], [-1.208, 2.67, 5.5], [-5.152, 10.525, 5.5], [-10.366, 7.907, 5.5], [-1.352, 5.94, 14.971], [3.263, 8.66, 15.078], [-3.07, 9.026, 14.908], [-6.53, 10.362, 16.342], [-8.221, 7.049, 15.081], [-0.191, 15.507, 14.991], [5.557, 5.545, 14.983], [0.173, 1.671, 19.473], [2.845, 5.336, 19.52], [-1.612, 6.638, 19.551], [-6.01, 7.833, 19.733], [5.949, 8.423, 19.297], [1.384, 9.951, 19.415], [-3.133, 11.437, 19.402], [-0.841, 4.138, 23.331], [2.133, 7.505, 23.331], [-2.35, 9.001, 23.331], [-6.832, 10.497, 23.331], [-5.323, 5.634, 23.331], [0.624, 12.367, 23.331], [6.615, 6.008, 23.331], [-0.086, 1.707, 27.08], [2.887, 5.073, 27.08], [-1.595, 6.57, 27.08], [-6.077, 8.066, 27.08], [5.861, 8.44, 27.08], [1.378, 9.936, 27.08], [-3.104, 11.432, 27.08]]}, "structure_relaxed_by_DFT": {"cell_angstrom": [[10.429, 5.237, 0.0], [-10.473, 7.855, 0.0], [0.0, 0.0, 32.58]], "elements": ["N", "N", "N", "N", "N", "N", "N", "N", "Ta", "Ta", "Ta", "Ta", "Ta", "Ta", "Ta", "Ta", "N", "N", "N", "N", "N", "N", "N", "N", "Ta", "Ta", "Ta", "Ta", "Ta", "Ta", "Ta", "Ta", "N", "N", "N", "N", "N", "N", "N", "N", "Ta", "Ta", "Ta", "Ta", "Ta", "Ta", "Ta", "Ta", "N", "N", "N", "N", "N", "N", "N", "N", "Ta", "Ta", "Ta", "Ta", "Ta", "Ta", "Ta", "Ta", "N", "N", "N", "N", "N", "N", "N", "N", "Ta", "Ta", "Ta", "Ta", "Ta", "Ta", "Ta", "Ta", "N", "N", "N", "N", "N", "N", "N", "N", "Ta", "Ta", "Ta", "Ta", "Ta", "Ta", "Ta", "Ta", "N", "N", "N", "N", "N", "N", "N", "N", "Ta", "Ta", "Ta", "Ta", "Ta", "Ta", "Ta", "Ta", "K", "K", "K", "K", "K", "K", "K", "K", "K", "K", "K", "K", "K", "K", "K", "K", "K", "K", "K", "K", "K", "K", "K", "K", "K", "K", "K", "K"], "positions_angstrom": [[0.528, 8.443, 14.221], [-3.756, 6.349, 13.736], [2.745, 6.321, 13.741], [-2.428, 3.672, 13.734], [4.004, 3.606, 13.814], [-2.066, 0.635, 14.203], [-5.994, 8.468, 14.243], [0.075, 11.516, 13.751], [-5.328, 7.203, 12.934], [-0.083, 9.756, 12.942], [-3.926, 4.593, 12.89], [1.181, 7.192, 12.916], [7.748, 7.136, 12.901], [2.585, 4.576, 12.897], [9.029, 4.572, 12.945], [3.85, 1.879, 12.918], [4.572, 8.876, 12.4], [-0.649, 6.217, 12.387], [5.872, 6.235, 12.385], [0.686, 3.597, 12.397], [7.198, 3.583, 12.382], [1.964, 1.0, 12.396], [-1.977, 8.877, 12.376], [-7.177, 6.219, 12.399], [2.694, 9.559, 11.69], [-2.563, 6.921, 11.716], [3.966, 6.925, 11.734], [-1.234, 4.281, 11.723], [5.29, 4.283, 11.71], [0.114, 1.684, 11.679], [-3.845, 9.552, 11.669], [-9.111, 6.903, 11.725], [-4.545, 5.902, 11.169], [0.659, 8.524, 11.212], [-3.246, 3.308, 11.163], [1.985, 5.895, 11.163], [8.5, 5.909, 11.211], [3.291, 3.302, 11.17], [-0.654, 11.148, 11.153], [-5.874, 8.523, 11.208], [-6.49, 6.584, 10.389], [-1.264, 9.195, 10.385], [-5.169, 3.958, 10.385], [0.037, 6.571, 10.387], [6.559, 6.576, 10.386], [1.359, 3.963, 10.384], [7.889, 3.968, 10.383], [2.674, 1.335, 10.384], [3.308, 8.212, 10.006], [-1.908, 5.597, 10.009], [4.618, 5.6, 10.01], [-0.596, 2.984, 10.003], [5.934, 2.986, 9.996], [0.722, 0.358, 10.001], [-3.22, 8.214, 9.997], [1.99, 10.84, 10.004], [-3.856, 6.26, 9.161], [1.359, 8.878, 9.161], [-2.541, 3.642, 9.161], [2.674, 6.26, 9.161], [-1.226, 1.024, 9.161], [3.988, 3.642, 9.161], [0.044, 11.497, 9.161], [-5.17, 8.878, 9.161], [-5.796, 5.286, 8.696], [-0.582, 7.904, 8.696], [5.947, 7.904, 8.696], [0.733, 5.286, 8.696], [7.262, 5.286, 8.696], [2.048, 2.667, 8.696], [-1.896, 10.522, 8.696], [-7.111, 7.904, 8.696], [-7.745, 5.946, 7.897], [-2.531, 8.564, 7.897], [3.998, 8.564, 7.897], [-1.216, 5.946, 7.897], [5.313, 5.946, 7.897], [0.098, 3.328, 7.897], [6.628, 3.328, 7.897], [1.413, 0.71, 7.897], [-3.16, 4.969, 7.48], [2.054, 7.588, 7.48], [-1.846, 2.351, 7.48], [3.369, 4.969, 7.48], [-0.575, 12.824, 7.48], [-5.79, 10.206, 7.48], [0.74, 10.206, 7.48], [-4.475, 7.588, 7.48], [-5.12, 5.625, 6.587], [0.094, 8.243, 6.587], [-3.806, 3.007, 6.587], [1.409, 5.625, 6.587], [7.938, 5.625, 6.587], [2.724, 3.007, 6.587], [-1.22, 10.862, 6.587], [-6.435, 8.243, 6.587], [3.34, 9.874, 6.297], [-1.874, 7.255, 6.297], [4.655, 7.255, 6.297], [-0.56, 4.637, 6.297], [5.97, 4.637, 6.297], [0.755, 2.019, 6.297], [-3.189, 9.873, 6.297], [-8.404, 7.255, 6.297], [1.378, 10.525, 5.5], [-3.837, 7.907, 5.5], [2.692, 7.907, 5.5], [-2.522, 5.289, 5.5], [4.007, 5.289, 5.5], [-1.208, 2.67, 5.5], [-5.152, 10.525, 5.5], [-10.366, 7.907, 5.5], [-1.364, 5.946, 15.012], [3.342, 8.604, 15.103], [-3.06, 9.028, 14.95], [-6.505, 10.287, 16.33], [-8.228, 7.05, 15.044], [-0.229, 15.612, 15.061], [5.612, 5.479, 14.99], [0.128, 1.704, 19.549], [2.84, 5.281, 19.465], [-1.553, 6.595, 19.609], [-5.932, 7.842, 19.677], [6.02, 8.448, 19.261], [1.333, 9.955, 19.346], [-3.098, 11.489, 19.443], [-0.837, 4.132, 23.314], [2.136, 7.499, 23.314], [-2.346, 8.995, 23.314], [-6.828, 10.491, 23.314], [-5.319, 5.628, 23.314], [0.628, 12.361, 23.314], [6.619, 6.002, 23.314], [-0.082, 1.701, 27.063], [2.891, 5.067, 27.063], [-1.591, 6.564, 27.063], [-6.074, 8.06, 27.063], [5.864, 8.434, 27.063], [1.382, 9.93, 27.063], [-3.1, 11.426, 27.063]]}, "work_of_adhesion_is_capped": "The calculated work to part is larger than the metal's own work of cohesion, so the work of adhesion is the latter. The work to part is the interface's, and a margin of under about 0.1 J/m² doesn't settle which would break first.", "notes_on_the_results": {"warnings": ["The first layer's atoms have moved sideways against one another by 1.7 Å in rms, so that layer has turned or rearranged under the rest of the film, and the results are for that structure. In PET-MAD this placing takes 1.28 J/m² to part, against a median of 1.26 for all 16.", "The ceramic's top, from which the height is taken, is at its highest N, and 0.59 Å above the bare face's. Of the atoms in its outer 1 Å, 5 of 8 N have risen by 0.11 to 0.59 Å. The rest have kept their heights within 0.1 Å."]}, "run_times": ["search of a film's placings with PET-MAD (140 atoms): 224 s on 16 vCPUs (AMD EPYC).", "r²SCAN+rVV10 relaxation of a slab, 7 runs (28 to 140 atoms): 17 to 4,998 s each on 16 vCPUs (AMD EPYC, Intel Xeon)."]}